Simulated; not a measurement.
{"formula": "CeIn3", "space_group": "Pm-3m", "property": "relaxed structure and ground state", "method": {"name": "PBEsol", "program": "dft", "in_general": "The crystal is relaxed with density functional theory in a plane-wave PAW code, using PBEsol, a GGA functional, with spin. DFT starts from a learned potential's guess (PET-MAD or PET-OMat) where that lies near the starting structure, and from the starting structure too where the guess goes far. A few collinear magnetic orders are tried wherever a moment survives, and the relaxation keeps the starting symmetry unless such an order lowers it. All this is at 0 K, for perfectly ordered crystals, without zero-point energy, spin–orbit coupling, a Hubbard U or long-range dispersion forces."}, "notes": ["Ce's 4f electrons are in the valence. Functionals often place such levels poorly, and we haven't tested PBEsol on them."], "values": {"volume_Å3_per_atom": 24.68, "density_g_per_cm3": 8.15, "formation_energy_eV_per_atom": -0.428, "band_gap_eV": 0.0, "magnetic_order": "antiferromagnetic", "net_spin_moment_μB_per_formula_unit": 0.0, "largest_atomic_spin_moment_μB": 0.65}, "structure": {"cell": {"a": 4.622}, "sites": [["Ce", "1a", 0, 0, 0], ["In", "3c", 0, 0.5, 0.5]], "relaxed_in": "PBEsol", "starting_structure": "a measured one from the Crystallography Open Database", "before_relaxation": {"space_group": "Pm-3m", "cell": {"a": 4.691}, "sites": [["Ce", "1a", 0, 0, 0], ["In", "3c", 0, 0.5, 0.5]]}}, "measured": ["Measured at an unlisted temperature: a = 4.691 Å (Moshopoulou et al., Acta Crystallographica B, 2006; COD 2100455). The relaxed volume is 4.3% smaller."], "notes_on_the_results": {"notes": ["Relaxed CeIn₃: space group Pm-3m, 4 atoms in the primitive cell, 24.68 Å³ per atom, 8.15 g/cm³", "Neighbours: Ce has 12 In at 3.27 Å [cuboctahedron]. In has 4 Ce at 3.27 Å and 8 In at 3.27 Å [cuboctahedron].", "Formation energy: −0.428 eV per atom, from fcc Ce (space group Fm-3m) and tetragonal In (space group I4/mmm).", "Magnetism: antiferromagnetic, with no net moment. Spins are opposed in 1/3 of the Ce–Ce pairs at 4.62 Å and in 2/3 at 6.54 Å. The spins form alternating (100) layers, 4.6 Å apart. The moments within atomic spheres, whose radii are about 0.4 of each atom's shortest bond and so grow with it, are Ce ±0.65 μB.", "This is the lowest state found from five collinear starts. On the structure relaxed from parallel spins, rougher runs with fewer k-points give the states these energies in meV per Ce, by the share of Ce–Ce pairs that are opposed: this order (1/3 at 4.62 Å), −3.2; parallel, 0; 2/3 at 4.62 Å, +0.7; all at 4.62 Å, +5.5. With the full k-points, and relaxed only where that promised a gain, this state lies 5.3 meV per Ce below parallel spins. This order promised next to none, so its structure is the one to which the parallel start relaxed. The list leaves out the state without moments, which lies at +12.8.", "Band gap (PBEsol): none, so it is a metal. The density of states at the Fermi level, averaged over about 0.1 eV, is 1.55 per eV per atom."]}, "run_times": {"this_calculation": ["PBEsol single point, 8 runs: from 1 s (4 atoms, 500 k-points, light settings) to 38 s (8 atoms, 1,000 k-points, spin-polarised) on 4 vCPUs, summing to 2.2 min.", "PBEsol relaxation, 2 runs (4 atoms, spin-polarised, 4 steps): 13 s (500 k-points) and 37 s (2,000 k-points) on 4 vCPUs (AMD EPYC).", "PBEsol single point with band energies (8 atoms, 1,000 k-points, bands at 121 k-points, spin-polarised): 18 s on 16 vCPUs (AMD EPYC).", "Together these used 17 vCPU-minutes."]}}